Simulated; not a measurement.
{"formula": "La2AgSn", "space_group": "P4/mmm", "property": "plasma frequency and Fermi velocity", "method": {"name": "r²SCAN", "program": "The DFT code and BoltzTraP2 26.3.1", "known_error": "In our tests on 28 metals, its plasma frequencies missed the measured ones by 13% in the median and were mostly too high, most of all in the magnets Fe and FeSn, at 1.7 and 2.6 times the measured."}, "notes": ["BoltzTraP2 interpolated the bands from 420 irreducible k-points. The sums over the Fermi surface are at 300 K, without spin–orbit coupling. The plasma frequency is Drude's, unscreened. All electrons are taken to have one mean free path λ, which isn't calculated. Correlations that make electrons heavier are left out.", "These are the figures of the magnetic order that is given, and can change much with that order."], "caution": "The crystal's structure or ground state is in some doubt; see the notes after the results.", "values": {"plasma_frequency_eV": 3.16, "rms_fermi_velocity_1e5_m_per_s": 4.0, "resistivity_times_mean_free_path_1e-16_ohm_m2": 21.8, "lowest_plasma_frequency_eV": 2.88, "highest_plasma_frequency_eV": 3.29, "resistivity_times_mean_free_path_along_best_axis_1e-16_ohm_m2": 20.4, "resistivity_times_mean_free_path_along_worst_axis_1e-16_ohm_m2": 25.3, "spin_polarisation_of_current_percent": -15}, "structure": {"cell": {"a": 5.369, "c": 4.114}, "sites": [["La", "2e", 0, 0.5, 0.5], ["Ag", "1a", 0, 0, 0], ["Sn", "1c", 0.5, 0.5, 0]], "relaxed_in": "r²SCAN", "starting_structure": "a calculated one from the Open Quantum Materials Database"}, "ground_state": {"method": "r²SCAN", "program": "dft", "energy_above_hull_meV_per_atom": 91, "magnetic_order": "ferromagnetic", "kind_of_order_is_decided_in_this_method": false}, "notes_on_the_results": {"notes": ["The plasma frequency is 3.29 eV in the ab plane and 2.88 along c, with a root mean square of 3.16.", "The resistivity times λ is 20.4 × 10⁻¹⁶ Ω m² in the ab plane and 25.3 along c, with a harmonic mean of 21.8.", "The mean plasma frequency is 2.06 eV for the majority spin and 2.39 eV for the minority spin, which add in squares. In these sums the two spins have 0.43 and 0.27 states per eV and atom, with root-mean-square velocities of 3.33 and 4.90 × 10⁵ m/s. With one relaxation time, the current's spin polarisation is 15%, in favour of the minority spin.", "The remaining notes are on the crystal's structure and ground state.", "Another structure of this formula, one from the Materials Project in space group Fm-3m, lies 35 meV per atom below the crystal.", "The magnetic order is undecided, since a rougher run with opposed spins, which are slight within the atomic spheres, ended near or below parallel spins and wasn't followed up. DFT often gives a metal weak moments that the real one lacks, so this one's may not be real."]}, "run_times": {"this_property": ["r²SCAN single point with band energies, 5 runs (4 atoms, 1,782 k-points, spin-polarised): from 20 s (bands at 320 k-points) to 35 s (bands at 74 k-points) on 16 vCPUs (Intel Xeon), summing to 2.1 min.", "BoltzTraP2, band interpolation and Boltzmann transport, 3 runs (4 atoms): from 3 s (8 bands, 74 irreducible k-points) to 4 s (9 bands, 420 irreducible k-points) on 4 vCPUs (AMD EPYC), summing to 10 s.", "Together these used 35 vCPU-minutes."]}}